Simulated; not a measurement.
{"formula": "Co3V2O8", "space_group": "Cmc2_1", "property": "shifts of the vibrations at Γ with pressure", "method": {"name": "harmonic modes at Γ, from force constants by displacements in r²SCAN+U, in cells with 2% less and more volume, with the shape and atoms relaxed, in the same magnetic order", "program": "The DFT code, with our own scripts for the modes and their slopes", "known_error": "We haven't tested a magnet's slopes against measurement, but in 14 insulators without moments, half of 62 measured slopes, all under 10 cm⁻¹ per GPa, were met within 0.4."}, "notes": ["A Grüneisen parameter is −d ln ν/d ln V, and a slope is that times the frequency over the bulk modulus, both at zero pressure and 0 K.", "In our tests, two codes' Grüneisen parameters differed by up to 0.15 for lines above 170 cm⁻¹, and mostly by up to 0.4 for those from 90 to 150, and none under 90 was compared. For a line near 90 cm⁻¹ that pressure softens fast, they were −5.9 and −4.4.", "Polar modes are taken at their transverse frequencies.", "The remaining notes are on the crystal's structure and ground state.", "The crystal's structure is within 0.1 Å of space group Cmce.", "In our tests on oxides, the gap in r²SCAN with a U missed measured ones by 0.5 eV on average, and was about as often too wide as too narrow.", "r²SCAN+U can choose the wrong magnetic order, or give one to a crystal that really has none.", "With a U, an order of the d orbitals can distort a crystal far more than it really does."], "structure": {"cell": {"a": 6.023, "b": 11.518, "c": 8.294}, "sites": [["Co", "4a", 0, 0.2482, 0], ["Co", "8b", 0.2496, 0.3834, 0.2484], ["V", "4a", 0, 0.1273, 0.3815], ["V", "4a", 0, 0.3725, 0.6189], ["O", "4a", 0, 0.0003, 0.7745], ["O", "4a", 0, 0.2484, 0.247], ["O", "4a", 0, 0.2502, 0.7521], ["O", "4a", 0, 0.4983, 0.7294], ["O", "8b", 0.23, 0.3687, 0.4995], ["O", "8b", 0.2305, 0.1333, 0.5004]], "relaxed_in": "r²SCAN+U (U = 2.3 eV on Co and 1 eV on V)", "starting_structure": "a measured one from the Crystallography Open Database"}, "values": {"highest_mode_slope_cm-1_per_GPa": 3.1, "highest_mode_gruneisen_parameter": 0.46, "least_gruneisen_parameter_of_modes_from_50_cm-1": 0.0, "modes": [{"frequency_cm-1": 115, "symmetry": "A1", "allowed_in": "Raman and infrared", "gruneisen_parameter": 0.0, "slope_cm-1_per_GPa": 0.0, "kinetic_energy_and_motion": "Co 57%, V 23%, O 21%"}, {"frequency_cm-1": 124, "symmetry": "A1", "allowed_in": "Raman and infrared", "gruneisen_parameter": 1.1, "slope_cm-1_per_GPa": 1.1, "kinetic_energy_and_motion": "Co 82%"}, {"frequency_cm-1": 129, "symmetry": "A2", "allowed_in": "Raman", "gruneisen_parameter": 0.5, "slope_cm-1_per_GPa": 0.5, "kinetic_energy_and_motion": "Co 71%, O 24%"}, {"frequency_cm-1": 134, "symmetry": "B1", "allowed_in": "Raman and infrared", "gruneisen_parameter": 1.4, "slope_cm-1_per_GPa": 1.4, "kinetic_energy_and_motion": "Co 79%"}, {"frequency_cm-1": 138, "symmetry": "A2", "allowed_in": "Raman", "gruneisen_parameter": 0.6, "slope_cm-1_per_GPa": 0.6, "kinetic_energy_and_motion": "Co 57%, V 24%, O 18%"}, {"frequency_cm-1": 146, "symmetry": "A2", "allowed_in": "Raman", "gruneisen_parameter": 1.2, "slope_cm-1_per_GPa": 1.4, "kinetic_energy_and_motion": "Co 77%"}, {"frequency_cm-1": 148, "symmetry": "B2", "allowed_in": "Raman and infrared", "gruneisen_parameter": 1.2, "slope_cm-1_per_GPa": 1.4, "kinetic_energy_and_motion": "Co 85%"}, {"frequency_cm-1": 151, "symmetry": "B1", "allowed_in": "Raman and infrared", "gruneisen_parameter": 1.3, "slope_cm-1_per_GPa": 1.4, "kinetic_energy_and_motion": "Co 64%, O 21%"}, {"frequency_cm-1": 153, "symmetry": "A2", "allowed_in": "Raman", "gruneisen_parameter": 1.1, "slope_cm-1_per_GPa": 1.3, "kinetic_energy_and_motion": "V 45%, O 44%; shifts VO₄ groups"}, {"frequency_cm-1": 169, "symmetry": "A2", "allowed_in": "Raman", "gruneisen_parameter": 1.0, "slope_cm-1_per_GPa": 1.3, "kinetic_energy_and_motion": "Co 81%, O 18%"}, {"frequency_cm-1": 171, "symmetry": "A1", "allowed_in": "Raman and infrared", "gruneisen_parameter": 0.54, "slope_cm-1_per_GPa": 0.7, "kinetic_energy_and_motion": "V 36%, Co 34%, O 30%; shifts VO₄ groups"}, {"frequency_cm-1": 175, "symmetry": "B1", "allowed_in": "Raman and infrared", "gruneisen_parameter": 1.24, "slope_cm-1_per_GPa": 1.6, "kinetic_energy_and_motion": "O 46%, Co 30%, V 25%"}, {"frequency_cm-1": 176, "symmetry": "B2", "allowed_in": "Raman and infrared", "gruneisen_parameter": 0.37, "slope_cm-1_per_GPa": 0.5, "kinetic_energy_and_motion": "Co 66%, V 19%, O 15%"}, {"frequency_cm-1": 190, "symmetry": "B2", "allowed_in": "Raman and infrared", "gruneisen_parameter": 0.24, "slope_cm-1_per_GPa": 0.3, "kinetic_energy_and_motion": "V 36%, Co 34%, O 30%; shifts VO₄ groups"}, {"frequency_cm-1": 193, "symmetry": "B1", "allowed_in": "Raman and infrared", "gruneisen_parameter": 0.89, "slope_cm-1_per_GPa": 1.3, "kinetic_energy_and_motion": "Co 75%"}, {"frequency_cm-1": 198, "symmetry": "B2", "allowed_in": "Raman and infrared", "gruneisen_parameter": 0.18, "slope_cm-1_per_GPa": 0.3, "kinetic_energy_and_motion": "V 39%, Co 37%, O 24%; shifts VO₄ groups"}, {"frequency_cm-1": 199, "symmetry": "A1", "allowed_in": "Raman and infrared", "gruneisen_parameter": 1.8, "slope_cm-1_per_GPa": 2.7, "kinetic_energy_and_motion": "O 48%, V 47%; shifts VO₄ groups"}, {"frequency_cm-1": 206, "symmetry": "A1", "allowed_in": "Raman and infrared", "gruneisen_parameter": 0.47, "slope_cm-1_per_GPa": 0.8, "kinetic_energy_and_motion": "Co 62%, O 33%"}, {"frequency_cm-1": 217, "symmetry": "B2", "allowed_in": "Raman and infrared", "gruneisen_parameter": 1.14, "slope_cm-1_per_GPa": 1.9, "kinetic_energy_and_motion": "Co 45%, O 32%, V 23%"}, {"frequency_cm-1": 224, "symmetry": "B2", "allowed_in": "Raman and infrared", "gruneisen_parameter": 0.41, "slope_cm-1_per_GPa": 0.7, "kinetic_energy_and_motion": "O 76%"}, {"frequency_cm-1": 236, "symmetry": "A2", "allowed_in": "Raman", "gruneisen_parameter": 1.72, "slope_cm-1_per_GPa": 3.1, "kinetic_energy_and_motion": "Co 45%, O 40%, V 16%"}, {"frequency_cm-1": 238, "symmetry": "B1", "allowed_in": "Raman and infrared", "gruneisen_parameter": 1.76, "slope_cm-1_per_GPa": 3.2, "kinetic_energy_and_motion": "Co 60%, O 30%"}, {"frequency_cm-1": 245, "symmetry": "A1", "allowed_in": "Raman and infrared", "gruneisen_parameter": 1.37, "slope_cm-1_per_GPa": 2.5, "kinetic_energy_and_motion": "Co 56%, O 26%, V 19%"}, {"frequency_cm-1": 251, "symmetry": "B2", "allowed_in": "Raman and infrared", "gruneisen_parameter": 0.93, "slope_cm-1_per_GPa": 1.8, "kinetic_energy_and_motion": "V 35%, O 33%, Co 32%"}, {"frequency_cm-1": 253, "symmetry": "A2", "allowed_in": "Raman", "gruneisen_parameter": 1.89, "slope_cm-1_per_GPa": 3.6, "kinetic_energy_and_motion": "O 94%; turns VO₄ groups"}, {"frequency_cm-1": 256, "symmetry": "B1", "allowed_in": "Raman and infrared", "gruneisen_parameter": 2.1, "slope_cm-1_per_GPa": 4.1, "kinetic_energy_and_motion": "O 90%; turns VO₄ groups"}, {"frequency_cm-1": 263, "symmetry": "A1", "allowed_in": "Raman and infrared", "gruneisen_parameter": 0.53, "slope_cm-1_per_GPa": 1.1, "kinetic_energy_and_motion": "O 60%, V 29%"}, {"frequency_cm-1": 265, "symmetry": "B2", "allowed_in": "Raman and infrared", "gruneisen_parameter": 1.57, "slope_cm-1_per_GPa": 3.2, "kinetic_energy_and_motion": "Co 56%, O 37%"}, {"frequency_cm-1": 270, "symmetry": "B1", "allowed_in": "Raman and infrared", "gruneisen_parameter": 1.75, "slope_cm-1_per_GPa": 3.6, "kinetic_energy_and_motion": "O 88%; turns VO₄ groups"}, {"frequency_cm-1": 289, "symmetry": "A1", "allowed_in": "Raman and infrared", "gruneisen_parameter": 0.84, "slope_cm-1_per_GPa": 1.9, "kinetic_energy_and_motion": "Co 52%, O 44%"}, {"frequency_cm-1": 292, "symmetry": "B1", "allowed_in": "Raman and infrared", "gruneisen_parameter": 1.42, "slope_cm-1_per_GPa": 3.2, "kinetic_energy_and_motion": "O 85%; turns VO₄ groups"}, {"frequency_cm-1": 296, "symmetry": "A2", "allowed_in": "Raman", "gruneisen_parameter": 1.53, "slope_cm-1_per_GPa": 3.5, "kinetic_energy_and_motion": "O 79%; turns VO₄ groups"}, {"frequency_cm-1": 300, "symmetry": "A1", "allowed_in": "Raman and infrared", "gruneisen_parameter": 1.94, "slope_cm-1_per_GPa": 4.4, "kinetic_energy_and_motion": "O 55%, Co 29%, V 16%; stretches Co–O"}, {"frequency_cm-1": 305, "symmetry": "B2", "allowed_in": "Raman and infrared", "gruneisen_parameter": 1.8, "slope_cm-1_per_GPa": 4.2, "kinetic_energy_and_motion": "O 71%, Co 15%; turns VO₄ groups"}, {"frequency_cm-1": 308, "symmetry": "A2", "allowed_in": "Raman", "gruneisen_parameter": 1.51, "slope_cm-1_per_GPa": 3.5, "kinetic_energy_and_motion": "O 85%; stretches Co–O"}, {"frequency_cm-1": 311, "symmetry": "A1", "allowed_in": "Raman and infrared", "gruneisen_parameter": 1.52, "slope_cm-1_per_GPa": 3.6, "kinetic_energy_and_motion": "O 46%, Co 32%, V 22%; stretches Co–O"}, {"frequency_cm-1": 315, "symmetry": "B2", "allowed_in": "Raman and infrared", "gruneisen_parameter": 2.29, "slope_cm-1_per_GPa": 5.5, "kinetic_energy_and_motion": "Co 41%, O 41%, V 18%; stretches Co–O"}, {"frequency_cm-1": 322, "symmetry": "A1", "allowed_in": "Raman and infrared", "gruneisen_parameter": 0.88, "slope_cm-1_per_GPa": 2.2, "kinetic_energy_and_motion": "O 76%; bends VO₄ groups"}, {"frequency_cm-1": 324, "symmetry": "B2", "allowed_in": "Raman and infrared", "gruneisen_parameter": 0.33, "slope_cm-1_per_GPa": 0.8, "kinetic_energy_and_motion": "O 73%, V 19%; bends VO₄ groups"}, {"frequency_cm-1": 329, "symmetry": "B1", "allowed_in": "Raman and infrared", "gruneisen_parameter": 1.65, "slope_cm-1_per_GPa": 4.1, "kinetic_energy_and_motion": "O 86%; turns VO₄ groups"}, {"frequency_cm-1": 335, "symmetry": "A1", "allowed_in": "Raman and infrared", "gruneisen_parameter": 0.59, "slope_cm-1_per_GPa": 1.5, "kinetic_energy_and_motion": "O 98%; bends VO₄ groups"}, {"frequency_cm-1": 342, "symmetry": "A2", "allowed_in": "Raman", "gruneisen_parameter": 1.51, "slope_cm-1_per_GPa": 4.0, "kinetic_energy_and_motion": "O 91%; turns VO₄ groups"}, {"frequency_cm-1": 353, "symmetry": "A2", "allowed_in": "Raman", "gruneisen_parameter": 1.51, "slope_cm-1_per_GPa": 4.0, "kinetic_energy_and_motion": "O 85%; stretches Co–O"}, {"frequency_cm-1": 357, "symmetry": "A1", "allowed_in": "Raman and infrared", "gruneisen_parameter": 1.34, "slope_cm-1_per_GPa": 3.7, "kinetic_energy_and_motion": "O 77%, Co 20%; stretches Co–O"}, {"frequency_cm-1": 360, "symmetry": "B2", "allowed_in": "Raman and infrared", "gruneisen_parameter": 0.97, "slope_cm-1_per_GPa": 2.7, "kinetic_energy_and_motion": "O 97%; bends VO₄ groups"}, {"frequency_cm-1": 374, "symmetry": "B1", "allowed_in": "Raman and infrared", "gruneisen_parameter": 1.13, "slope_cm-1_per_GPa": 3.2, "kinetic_energy_and_motion": "O 92%; bends VO₄ groups"}, {"frequency_cm-1": 393, "symmetry": "B2", "allowed_in": "Raman and infrared", "gruneisen_parameter": 0.73, "slope_cm-1_per_GPa": 2.2, "kinetic_energy_and_motion": "O 90%; bends VO₄ groups"}, {"frequency_cm-1": 400, "symmetry": "A1", "allowed_in": "Raman and infrared", "gruneisen_parameter": 0.59, "slope_cm-1_per_GPa": 1.8, "kinetic_energy_and_motion": "O 97%; bends VO₄ groups"}, {"frequency_cm-1": 407, "symmetry": "A2", "allowed_in": "Raman", "gruneisen_parameter": 0.92, "slope_cm-1_per_GPa": 2.9, "kinetic_energy_and_motion": "O 100%; bends VO₄ groups"}, {"frequency_cm-1": 407, "symmetry": "B2", "allowed_in": "Raman and infrared", "gruneisen_parameter": 0.74, "slope_cm-1_per_GPa": 2.3, "kinetic_energy_and_motion": "O 90%; bends VO₄ groups"}, {"frequency_cm-1": 408, "symmetry": "A2", "allowed_in": "Raman", "gruneisen_parameter": 1.25, "slope_cm-1_per_GPa": 3.9, "kinetic_energy_and_motion": "O 87%; bends VO₄ groups"}, {"frequency_cm-1": 417, "symmetry": "B1", "allowed_in": "Raman and infrared", "gruneisen_parameter": 1.04, "slope_cm-1_per_GPa": 3.3, "kinetic_energy_and_motion": "O 87%; bends VO₄ groups"}, {"frequency_cm-1": 438, "symmetry": "B2", "allowed_in": "Raman and infrared", "gruneisen_parameter": 0.84, "slope_cm-1_per_GPa": 2.8, "kinetic_energy_and_motion": "O 85%; bends VO₄ groups"}, {"frequency_cm-1": 439, "symmetry": "B1", "allowed_in": "Raman and infrared", "gruneisen_parameter": 0.86, "slope_cm-1_per_GPa": 2.9, "kinetic_energy_and_motion": "O 93%; bends VO₄ groups"}, {"frequency_cm-1": 449, "symmetry": "B2", "allowed_in": "Raman and infrared", "gruneisen_parameter": 0.6, "slope_cm-1_per_GPa": 2.1, "kinetic_energy_and_motion": "O 91%; bends VO₄ groups"}, {"frequency_cm-1": 449, "symmetry": "B1", "allowed_in": "Raman and infrared", "gruneisen_parameter": 1.21, "slope_cm-1_per_GPa": 4.2, "kinetic_energy_and_motion": "O 96%; bends VO₄ groups"}, {"frequency_cm-1": 449, "symmetry": "A1", "allowed_in": "Raman and infrared", "gruneisen_parameter": 0.92, "slope_cm-1_per_GPa": 3.1, "kinetic_energy_and_motion": "O 95%; bends VO₄ groups"}, {"frequency_cm-1": 459, "symmetry": "A1", "allowed_in": "Raman and infrared", "gruneisen_parameter": 0.7, "slope_cm-1_per_GPa": 2.4, "kinetic_energy_and_motion": "O 93%; bends VO₄ groups"}, {"frequency_cm-1": 474, "symmetry": "A2", "allowed_in": "Raman", "gruneisen_parameter": 0.98, "slope_cm-1_per_GPa": 3.5, "kinetic_energy_and_motion": "O 94%; bends VO₄ groups"}, {"frequency_cm-1": 654, "symmetry": "A1", "allowed_in": "Raman and infrared", "gruneisen_parameter": 1.07, "slope_cm-1_per_GPa": 5.3, "kinetic_energy_and_motion": "O 64%, V 36%; stretches V–O antisymmetrically"}, {"frequency_cm-1": 661, "symmetry": "A1", "allowed_in": "Raman and infrared", "gruneisen_parameter": 1.09, "slope_cm-1_per_GPa": 5.5, "kinetic_energy_and_motion": "O 66%, V 34%; stretches V–O antisymmetrically"}, {"frequency_cm-1": 672, "symmetry": "B2", "allowed_in": "Raman and infrared", "gruneisen_parameter": 1.13, "slope_cm-1_per_GPa": 5.8, "kinetic_energy_and_motion": "O 69%, V 31%; stretches V–O antisymmetrically"}, {"frequency_cm-1": 702, "symmetry": "B2", "allowed_in": "Raman and infrared", "gruneisen_parameter": 0.94, "slope_cm-1_per_GPa": 5.0, "kinetic_energy_and_motion": "O 77%, V 22%; stretches V–O antisymmetrically"}, {"frequency_cm-1": 762, "symmetry": "A2", "allowed_in": "Raman", "gruneisen_parameter": 0.51, "slope_cm-1_per_GPa": 2.9, "kinetic_energy_and_motion": "O 64%, V 36%; stretches V–O antisymmetrically"}, {"frequency_cm-1": 774, "symmetry": "B1", "allowed_in": "Raman and infrared", "gruneisen_parameter": 0.45, "slope_cm-1_per_GPa": 2.6, "kinetic_energy_and_motion": "O 63%, V 37%; stretches V–O antisymmetrically"}, {"frequency_cm-1": 781, "symmetry": "A1", "allowed_in": "Raman and infrared", "gruneisen_parameter": 0.81, "slope_cm-1_per_GPa": 4.8, "kinetic_energy_and_motion": "O 67%, V 32%; stretches V–O antisymmetrically"}, {"frequency_cm-1": 783, "symmetry": "B1", "allowed_in": "Raman and infrared", "gruneisen_parameter": 0.44, "slope_cm-1_per_GPa": 2.6, "kinetic_energy_and_motion": "O 65%, V 35%; stretches V–O antisymmetrically"}, {"frequency_cm-1": 792, "symmetry": "A1", "allowed_in": "Raman and infrared", "gruneisen_parameter": 0.74, "slope_cm-1_per_GPa": 4.4, "kinetic_energy_and_motion": "O 67%, V 33%; stretches V–O antisymmetrically"}, {"frequency_cm-1": 797, "symmetry": "A2", "allowed_in": "Raman", "gruneisen_parameter": 0.41, "slope_cm-1_per_GPa": 2.5, "kinetic_energy_and_motion": "O 64%, V 36%; stretches V–O antisymmetrically"}, {"frequency_cm-1": 813, "symmetry": "B2", "allowed_in": "Raman and infrared", "gruneisen_parameter": 0.79, "slope_cm-1_per_GPa": 4.9, "kinetic_energy_and_motion": "O 72%, V 27%; stretches V–O antisymmetrically"}, {"frequency_cm-1": 825, "symmetry": "B2", "allowed_in": "Raman and infrared", "gruneisen_parameter": 0.63, "slope_cm-1_per_GPa": 4.0, "kinetic_energy_and_motion": "O 92%; stretches V–O"}, {"frequency_cm-1": 827, "symmetry": "A1", "allowed_in": "Raman and infrared", "gruneisen_parameter": 0.4, "slope_cm-1_per_GPa": 2.5, "kinetic_energy_and_motion": "O 95%; stretches V–O"}, {"frequency_cm-1": 838, "symmetry": "A1", "allowed_in": "Raman and infrared", "gruneisen_parameter": 0.49, "slope_cm-1_per_GPa": 3.1, "kinetic_energy_and_motion": "O 96%; stretches V–O symmetrically"}, {"frequency_cm-1": 839, "symmetry": "B2", "allowed_in": "Raman and infrared", "gruneisen_parameter": 0.37, "slope_cm-1_per_GPa": 2.3, "kinetic_energy_and_motion": "O 89%; stretches V–O"}, {"frequency_cm-1": 879, "symmetry": "B2", "allowed_in": "Raman and infrared", "gruneisen_parameter": 0.46, "slope_cm-1_per_GPa": 3.1, "kinetic_energy_and_motion": "O 73%, V 27%; stretches V–O antisymmetrically"}], "bulk_modulus_GPa": 131, "percent_change_of_axes_for_1_percent_of_volume": {"a": 0.4, "b": 0.3, "c": 0.3}}, "measured": ["Measured on Co3V2O8 (Cmce): bulk modulus 122 GPa (powder, high-pressure X-ray diffraction to 9.3 GPa)."], "ground_state": {"method": "r²SCAN+U", "program": "dft", "energy_above_hull_meV_per_atom": 0, "magnetic_order": "ferromagnetic"}, "notes_on_the_results": {"notes": ["A separate calculation of its harmonic spectrum, by frozen waves, found no imaginary mode at its own wavevectors.", "The remaining notes are on the crystal's structure and ground state.", "The crystal's relaxation began in space group Cmce with 26 atoms in the primitive cell, and didn't keep that symmetry."]}, "run_times": {"this_property": ["r²SCAN+U relaxation in a fixed cell, 6 runs (26 atoms, 144 k-points, spin-polarised): from 56 s (1 step) to 3.0 min (5 steps) on 16 vCPUs (AMD EPYC), summing to 12 min.", "r²SCAN+U finite-difference Γ-point phonons with their ground state, 3 runs (26 atoms, 72 k-points, spin-polarised): 23 to 37 min each on 16 vCPUs (AMD EPYC), summing to 88 min.", "Together these used 27 vCPU-hours."]}}